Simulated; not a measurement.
{"subject": "Segregation of W in place of Al to the coincidence interface of RuAl(110) with Si-terminated 3C-SiC(111)", "series": ["Guests in place of Al at the coincidence interface of RuAl(110) with Si-terminated 3C-SiC(111), in which the guest changes", "W in place of Al at the interfaces of RuAl (CsCl type), in which the other material or the faces that meet changes"], "method": "Plane-wave PAW r²SCAN, at a cutoff of 450 eV, with no spin–orbit coupling, zero-point energy or entropy. The periodic cell has 316 sites and one guest for every 1.64 nm² of the interface, 12.3 Å from its images. Its size is fixed, and its second interface, whose atoms are held, is 12.6 Å away across the RuAl. The learned potential PET-MAD proposed forms at the interface from 101 starts. r²SCAN relaxed 8 of those forms, mostly the likeliest to be lowest. The perfect crystal, in a cell of 128 sites, was searched likewise. Throughout, the perfect crystal included, the guest replaces one Al atom. It may prefer another sort of site, which isn't compared here. A guest beside a vacancy wasn't tried, and a large one may lie lower there. Nor was it tried on the sites of the SiC or inside that, where it may lie lower. Relaxations ran to 0.015 eV/Å, looser than the program's default, on 3 k-points with a Gaussian smearing of 0.25 eV. Each energy is a single point on 15 k-points, at a smearing of 0.15 eV, with a search for lower electronic states, extrapolated to no smearing. In those the program solves a few k-points and interpolates to the rest, which isn't its default, and the search's trials take a coarser mesh. The other cells' meshes are about as dense. The other methods are such single points on r²SCAN's lowest structures, scaled to their own volume of RuAl: PBEsol (390 eV, lengths × 0.9975) and RPBE (390 eV, lengths × 1.0131). Neighbours are an element's atoms up to 1.25 times as far as its nearest. A segregation energy is a form's energy less that of the guest's lowest form in the perfect crystal, so a negative one means that the interface binds it. Whether the guest would dissolve or precipitate isn't tested.", "known_errors": "In our tests on 6 cases at interfaces, twice the area moved the lowest segregation energy by 0.04 eV on average (8% of the mean size, and at most 0.11 eV), and the change in the work of separation by 0.07 eV on average (8% of the mean size, and at most 0.18 eV). Harder searches on other potentials found a form over 0.05 eV lower, in the bulk or at the interface, in none of 20 random cases, and on the faces in 4 of 20. None of those tests had a compound wire or SiO2. ", "lab_check": "Too few measurements could be compared to pass or fail our segregation energies at interfaces. Against the only one, a loosely measured enthalpy at Al's interface with Al₂O₃, r²SCAN bound the guest too weakly, by 57% of the measured size.", "clean_interface": {"method": "r²SCAN", "surface_cells_of_wire_and_partner": [13, 20], "angle_between_their_shortest_lattice_vectors_deg": 16.1, "wire_strain_percent": 0, "partner_principal_strains_percent": [0.8, -1.3], "wire_thickness_A": 12.6, "partner_thickness_A": 10.4, "wire_atoms_in_a_full_layer": 26, "wire_atoms_added_at_the_interface": 0, "wires_outer_layers": [{"atoms": 26, "spacing_from_the_partners_first_layer_A": 2.27}], "pairs_across_the_interface": {"Al-C": {"shortest_A": 3.01}, "Al-Si": {"shortest_A": 2.57, "within_2.78_A": {"pairs_per_nm2": 5.5, "mean_A": 2.66}}, "Ru-C": {"shortest_A": 2.39, "within_2.66_A": {"pairs_per_nm2": 2.4, "mean_A": 2.45}}, "Ru-Si": {"shortest_A": 2.36, "within_3.08_A": {"pairs_per_nm2": 14.7, "mean_A": 2.55}}}, "work_of_separation_J_m2": 3.78, "work_of_parting_one_layer_within_the_wire_J_m2": 4.19, "found_by": "learned potentials' searches over translations and the number of the wire's formula units, with the lowest forms relaxed in r²SCAN. The orientation and termination were chosen, and the interface was kept sharp."}, "doubts": ["Some of these results are doubtful; see the notes after them."], "in_the_perfect_crystal": [{"form": "in place of Al", "r²SCAN": {"site_without_the_guest": {"neighbours": "8 Ru at a mean 2.58 Å and 6 Al at a mean 2.98 Å", "Voronoi_volume_A3": 13.3}, "guest_to_neighbours_A": {"Ru": [2.59, 2.59, 2.59, 2.59, 2.59, 2.59, 2.59, 2.59], "Al": [3.0, 3.0, 3.0, 3.0, 3.0, 3.0]}, "guest_Voronoi_volume_A3": 13.5, "largest_move_of_the_host_A": 0.03, "guest_Bader_charge_e": 0.91}}], "at_the_interface": [{"form": "in place of Al, 3.2 Å from the plane", "such_places_per_nm2": 0.61, "r²SCAN": {"site_without_the_guest": {"neighbours": "8 Ru at a mean 2.60 Å and 6 Al at a mean 2.95 Å", "Voronoi_volume_A3": 13.3}, "guest_to_neighbours_A": {"Ru": [2.57, 2.57, 2.59, 2.61, 2.61, 2.61, 2.62, 2.68], "Al": [2.88, 2.96, 2.97, 2.98, 2.99, 3.04]}, "guest_Voronoi_volume_A3": 13.5, "largest_move_of_the_host_A": 0.04, "guest_Bader_charge_e": 0.91, "segregation_energy_eV": 0.15}}, {"form": "in place of Al, 3.2 Å from the plane", "such_places_per_nm2": 0.61, "r²SCAN": {"site_without_the_guest": {"neighbours": "8 Ru at a mean 2.61 Å and 6 Al at a mean 2.95 Å", "Voronoi_volume_A3": 13.4}, "guest_to_neighbours_A": {"Ru": [2.58, 2.58, 2.58, 2.6, 2.61, 2.61, 2.64, 2.69], "Al": [2.87, 2.95, 2.98, 3.01, 3.01, 3.02]}, "guest_Voronoi_volume_A3": 13.6, "largest_move_of_the_host_A": 0.05, "guest_Bader_charge_e": 0.91, "segregation_energy_eV": 0.18}}, {"form": "in place of Al, 3.2 Å from the plane", "such_places_per_nm2": 0.61, "r²SCAN": {"site_without_the_guest": {"neighbours": "8 Ru at a mean 2.60 Å and 6 Al at a mean 2.96 Å", "Voronoi_volume_A3": 13.3}, "guest_to_neighbours_A": {"Ru": [2.57, 2.58, 2.6, 2.6, 2.61, 2.63, 2.63, 2.64], "Al": [2.88, 2.92, 3.0, 3.02, 3.02, 3.03]}, "guest_Voronoi_volume_A3": 13.5, "largest_move_of_the_host_A": 0.05, "guest_Bader_charge_e": 0.91, "segregation_energy_eV": 0.26}}, {"form": "in place of Al, 3.2 Å from the plane", "such_places_per_nm2": 0.61, "r²SCAN": {"site_without_the_guest": {"neighbours": "8 Ru at a mean 2.62 Å and 6 Al at a mean 2.97 Å", "Voronoi_volume_A3": 13.6}, "guest_to_neighbours_A": {"Ru": [2.54, 2.58, 2.58, 2.59, 2.6, 2.6, 2.6, 2.93], "Al": [2.94, 2.95, 2.98, 3.0, 3.01, 3.04]}, "guest_Voronoi_volume_A3": 13.7, "largest_move_of_the_host_A": 0.04, "guest_Bader_charge_e": 0.89, "segregation_energy_eV": 0.27}}, {"form": "in place of Al, 3.2 Å from the plane", "such_places_per_nm2": 0.61, "r²SCAN": {"site_without_the_guest": {"neighbours": "8 Ru at a mean 2.61 Å and 6 Al at a mean 2.96 Å", "Voronoi_volume_A3": 13.5}, "guest_to_neighbours_A": {"Ru": [2.56, 2.56, 2.57, 2.59, 2.59, 2.62, 2.71, 2.73], "Al": [2.91, 2.96, 2.98, 2.99, 3.01, 3.01]}, "guest_Voronoi_volume_A3": 13.6, "largest_move_of_the_host_A": 0.04, "guest_Bader_charge_e": 0.89, "segregation_energy_eV": 0.28}}, {"form": "in place of Al, 3.4 Å from the plane (the tightest site)", "such_places_per_nm2": 0.61, "r²SCAN": {"site_without_the_guest": {"neighbours": "8 Ru at a mean 2.57 Å and 6 Al at a mean 2.97 Å", "Voronoi_volume_A3": 13.1}, "guest_to_neighbours_A": {"Ru": [2.55, 2.55, 2.58, 2.59, 2.6, 2.62, 2.62, 2.62], "Al": [2.95, 2.96, 2.96, 2.99, 3.02, 3.02]}, "guest_Voronoi_volume_A3": 13.3, "largest_move_of_the_host_A": 0.09, "guest_Bader_charge_e": 0.91, "segregation_energy_eV": 0.32}}, {"form": "in place of Al, 1.3 Å from the plane (the roomiest site)", "such_places_per_nm2": 0.61, "r²SCAN": {"site_without_the_guest": {"neighbours": "6 Ru at a mean 2.61 Å, 2 Si at a mean 2.88 Å, 4 Al at a mean 2.89 Å and 3 C at a mean 3.65 Å", "Voronoi_volume_A3": 14.5}, "guest_to_neighbours_A": {"Ru": [2.47, 2.49, 2.51, 2.62, 2.69, 2.8], "Si": [2.63, 3.13], "Al": [2.85, 2.93, 2.96, 3.02], "C": [3.17, 3.75]}, "guest_Voronoi_volume_A3": 14.5, "largest_move_of_the_host_A": 0.07, "guest_Bader_charge_e": 0.72, "segregation_energy_eV": 0.84}}], "lowest_form": {"segregation_energy_eV": {"r²SCAN": 0.15, "PBEsol": 0.12, "RPBE": 0.11}, "agreement": "The methods agree on the sign. In r²SCAN, PBEsol and RPBE the guest prefers the bulk. They span 0.04 eV, or 27% of the largest."}, "cohesion": {"method": "The cell is parted between its two materials by 13 Å of vacuum, with a dipole correction, and relaxed. The change in the work of separation is the guest's energy on the faces less that in its lowest form at the interface (Rice and Wang's measure), so a positive one strengthens it and a negative one embrittles it. This is ideal brittle parting, with no plasticity, and it matters only as far as the guest gathers there. r²SCAN relaxed 2 of the potential's forms on the faces. The two materials stay joined at the cell's second interface.", "lab_check": "This sort missed its lab check, of the sign of a guest's effect on adhesion. With the guest in the lowest form that counted on either face, r²SCAN (in some cases r²SCAN+rVV10) had the right sign in 12 of 13 cases where it lowers a measured adhesion, and in 6 of 11 where it raises one (3 of 11 before we found values on oxides' faces unsound, and stopped counting them). With the guest kept on the wire's face those were 9 of 13 and 9 of 11. Most of the measurements are loose, and a bare face can be far more reactive than a real one.", "doubts": ["Some of these results are doubtful; see the notes after them."], "with_the_guest_on_the_face_of_the_wire": {"form": "in place of Al, 2.0 Å beneath the outermost plane of the face of RuAl", "r²SCAN": {"site_without_the_guest": {"neighbours": "8 Ru at a mean 2.58 Å and 6 Al at a mean 2.97 Å", "Voronoi_volume_A3": 13.2}, "guest_to_neighbours_A": {"Ru": [2.56, 2.56, 2.59, 2.59, 2.6, 2.6, 2.62, 2.63], "Al": [2.96, 2.96, 3.0, 3.0, 3.03, 3.04]}, "guest_Voronoi_volume_A3": 13.4, "largest_move_of_the_host_A": 0.06, "guest_Bader_charge_e": 0.96, "change_in_work_function_eV": -0.01, "segregation_energy_eV": -0.07}, "change_in_work_of_separation_eV_per_guest": {"r²SCAN": -0.22, "PBEsol": -0.19, "RPBE": -0.17}, "at_this_coverage": {"r²SCAN": {"J_m2": -0.02, "percent_of_the_clean_work": -0.6}}, "agreement": "The methods agree on the sign. In r²SCAN, PBEsol and RPBE it lowers the work of this parting, which may not be the easiest. They span 0.05 eV, or 23% of the largest."}, "with_the_guest_on_the_face_of_the_other_material": "No form there counted, so there's no value, though that parting may be the easier one.", "notes_on_the_results": {"doubts": ["In r²SCAN, PBEsol and RPBE, on the faces, the cell without the guest is magnetic, and the guest can change its moments."]}}, "structure": {"about": "The lowest form at the interface, relaxed in r²SCAN, in Å, from the guest outwards. The interface is normal to z.", "cell": [[-8.948, 8.436, 0.0], [-5.965, -12.655, 0.0], [-0.541, -0.177, 22.971]], "atoms": "W 0.00 0.00 0.00; Ru 1.48 2.10 0.00; Ru -1.51 -0.02 -2.08; Ru 1.47 -0.03 -2.13; Ru -1.51 2.12 0.05; Ru -1.49 -2.14 -0.01; Ru 1.47 -2.15 -0.05; Ru 1.55 0.00 2.12; Ru -1.47 -0.01 2.24; Al 0.05 -2.05 2.03; Al -0.03 2.13 2.05; Al 2.97 -0.03 -0.09; Al -0.02 2.10 -2.12; Al -2.99 -0.03 0.07; Al -0.02 -2.15 -2.15; Al -2.91 -2.09 2.00; Al 2.87 -2.17 1.99; Al -0.01 4.20 0.11; Al -3.03 2.05 2.09; Al -3.01 2.08 -2.09; Al 2.98 2.08 -2.14; Al -0.02 -0.04 -4.23; Al 3.10 2.11 1.98; Al 2.98 -2.15 -2.16; Al -3.02 -2.15 -2.10; Al 0.00 -4.27 -0.06; Si 1.30 -0.52 4.44; Si -0.97 1.44 4.44; Ru 4.37 -0.07 2.04; Si -1.65 -1.27 4.42; Ru 1.47 4.19 -2.06; Ru -1.51 4.19 -2.05; Ru -1.51 2.07 -4.18; Ru -4.47 -0.05 -2.04; Ru 4.41 -2.19 -0.01; Ru 4.49 2.05 -0.06; Ru 1.48 2.07 -4.23; Ru 1.31 -4.24 2.15; Ru -4.48 2.09 0.05; Ru 4.47 -0.05 -2.12; Ru -1.52 -2.15 -4.20; Ru 1.48 -2.14 -4.23; Ru 1.49 -4.25 -2.10; Ru -4.47 -0.07 2.17; Ru -1.46 -4.25 2.14; Ru -1.53 -4.25 -2.10; Ru 1.59 4.12 2.32; Ru -4.49 -2.19 0.04; Ru -1.61 4.25 2.43; Al 3.01 4.20 0.03; Al -3.02 -0.04 -4.20; Al -3.03 4.20 0.09; Al 3.00 -0.04 -4.26; Al -3.02 -4.25 0.08; C -0.39 -0.14 5.21; Al 2.96 -4.31 0.07; Si 2.01 2.51 4.45; Si 0.60 -3.49 4.38; C 2.55 0.78 5.06; C 0.27 2.77 5.10; C 1.83 -2.22 5.09; Al -0.01 4.18 -4.19; Si -3.96 0.70 4.39; C -1.16 -3.04 4.99; Al 5.96 -0.09 0.02; Al -0.02 -4.26 -4.20; Al -5.99 -0.07 0.04; C -2.69 1.96 5.07; Si 4.28 0.37 4.37; Si -0.05 4.44 4.32; C -3.40 -0.96 5.11; Si 3.57 -2.60 4.48; Ru 4.44 4.17 -2.13; Ru -1.50 6.29 0.07; Ru 1.49 6.30 0.03; Ru -4.52 2.06 -4.18; Si -3.10 3.64 4.40; Ru 4.45 -4.26 -2.06; Ru -1.52 -0.02 -6.32; Ru 4.47 2.07 -4.25; Ru 1.49 -0.05 -6.35; Ru -4.49 -2.17 -4.21; Ru -1.53 -6.35 -0.05; Ru 4.47 -2.15 -4.25; Ru -4.50 -4.27 -2.06; Al 5.91 1.91 2.07; Ru -4.43 -4.09 2.57; Ru 1.48 -6.39 -0.04; Al 0.10 6.25 2.02; Ru 4.64 4.14 2.12; Ru 4.28 -4.26 2.62; Si -2.38 -4.36 4.35; Al -3.00 4.16 -4.17; Al -0.03 6.28 -2.09; Al 0.03 2.06 -6.30; Al 2.94 4.18 -4.23; Al -0.04 -6.36 1.90; Al -0.05 -2.13 -6.29; Al 5.96 2.05 -2.14; Al 2.95 -4.26 -4.19; Al -5.97 -2.16 -2.09; Al -3.01 -4.27 -4.21; Al -0.01 -6.37 -2.13; Al -6.04 -2.13 2.05; Si -4.66 -2.16 4.42; Si -0.41 -0.13 7.03; C 4.80 -1.34 5.09; C 3.29 3.68 5.18; Al -3.07 2.06 -6.22; C -1.88 4.96 4.93; Al 2.96 6.28 -2.13; Al -3.00 6.28 -2.09; Al -3.11 6.28 1.95; Al -5.96 -0.06 -4.17; Al -2.96 -6.35 2.00; Al 5.96 -0.04 -4.21; Al -3.00 -2.16 -6.30; Al 2.98 2.07 -6.35; C 1.03 -5.19 5.08; Al 2.98 -6.38 -2.09; Al 2.99 -2.15 -6.37; Al 2.92 -6.47 1.99; Si 2.73 5.28 4.40; Si 2.55 0.75 6.96; Si 5.00 3.36 4.42; Si 0.31 2.81 6.97; Si 1.82 -2.22 6.97; C -4.14 -3.91 4.97; Si 2.76 -5.55 4.45; Si -1.17 -3.06 6.92; C 5.51 1.64 5.08; Ru -1.51 4.14 -6.30; Ru 1.46 6.28 -4.20; C -5.67 1.19 5.08; Ru -1.53 6.28 -4.20; Si -2.67 1.97 6.96; Ru 1.46 -4.23 -6.32; Ru -4.50 -0.07 -6.30; C 0.83 1.14 7.63; C 4.07 -4.32 5.00; Ru -1.50 -4.26 -6.31; C 1.03 5.79 5.09; Ru -1.49 -6.38 -4.21; Ru 1.49 -6.38 -4.22; Ru 1.46 4.22 -6.39; Ru 4.48 -0.05 -6.38; Si -3.41 -0.96 6.97; C 0.08 -1.83 7.62; Si -0.22 -6.48 4.46; C -2.16 0.29 7.61; C -1.96 -6.05 5.04; C 3.07 -0.95 7.59; C -6.39 -1.77 5.08; C -1.43 3.25 7.56; Al -0.01 0.00 -8.37; Al -0.01 8.38 0.14; Si -2.45 6.69 4.45; Al -0.04 -8.48 -0.10; C -2.91 -2.66 7.56; Si 4.79 -1.36 6.96; Si 3.30 3.69 7.01; Si -1.90 4.93 6.90; Si 0.54 7.46 4.46; Ru -1.68 2.06 -8.31; Ru -1.49 8.18 2.65; Si 1.06 -5.18 6.97; C 3.80 2.00 7.63; Ru -1.49 8.38 -2.06; C 1.55 4.09 7.59; Ru 4.44 -4.26 -6.28; Ru 7.45 2.05 -4.22; Ru -1.46 -2.14 -8.42; Ru 4.48 4.17 -6.35; Ru 1.46 2.13 -8.44; Al -3.03 -0.09 -8.30; C 2.33 -3.92 7.57; Al -0.10 6.29 -6.25; Al 3.01 -0.03 -8.35; Ru 1.49 -8.50 -2.10; Ru 1.39 -8.51 2.13; Ru 1.53 -2.13 -8.50; Ru -4.49 -4.29 -6.37; Al 5.94 2.06 -6.36; Al -5.96 -2.18 -6.32; Al 0.03 -6.37 -6.30; C -0.68 -4.76 7.56; Si -4.15 -3.92 6.93; Si 5.52 1.61 6.97; Si -5.66 1.17 6.97; C -4.40 2.41 7.59; Si 1.05 5.78 6.96; Si 4.06 -4.34 6.95; C -5.14 -0.53 7.59; Al 3.01 6.29 -6.22; Al -0.11 4.06 -8.44; Al -0.02 8.38 -4.21; Al -0.04 -4.23 -8.38; Si -1.93 -6.03 6.94; Al -2.98 6.27 -6.37; Al 2.94 -6.37 -6.34; C -1.18 7.95 5.01; Al -0.01 -8.49 -4.20; Si 0.83 1.15 9.49; C 0.32 -8.12 5.14; Si -6.39 -1.78 6.97; Si 0.08 -1.82 9.50; C 6.04 -0.10 7.58; Si -2.15 0.30 9.49; Al -3.04 4.18 -8.28; Ru -4.53 2.03 -8.43; Si 2.05 -8.51 4.40; C -0.69 6.22 7.54; Al 2.92 -4.30 -8.32; Al 3.05 4.16 -8.39; Al -3.01 -4.28 -8.39; Ru 4.51 -2.26 -8.54; Ru -4.48 -2.22 -8.57; C -3.63 5.36 7.53; Si 3.07 -0.96 9.48; Ru 4.52 2.11 -8.68; Si -1.42 3.24 9.46; C -3.67 -5.61 7.56; Al -5.94 -0.05 -8.29; C -5.89 -3.49 7.55; C 1.35 -0.55 10.11; C -0.90 1.56 10.09; Si -2.91 -2.66 9.46; Al 5.93 -0.15 -8.38; C -1.66 -1.41 10.11; C 1.57 -6.86 7.63; C 0.15 0.04 -10.42; Si 3.81 2.00 9.50; Si 1.57 4.09 9.48; Ru 1.51 6.16 -8.29; Si 2.33 -3.93 9.48; Ru -1.52 10.45 0.03; Ru -1.51 -6.30 -8.36; C 2.08 2.40 10.12; Si -1.19 7.92 6.96; Si -0.68 -4.76 9.47; Ru -1.38 6.24 -8.48; Ru -1.52 8.41 -6.34; Ru 1.41 -6.35 -8.48; Ru 1.49 -8.52 -6.30; C -2.83 -0.86 -10.29; C 0.59 -3.52 10.11; Si 0.32 -8.12 7.00; Si -4.39 2.40 9.49; C -0.62 -2.96 -10.34; Si -5.14 -0.53 9.48; C 3.13 0.90 -10.30; C -2.07 2.14 -10.40; Si -1.72 9.69 4.50; C 0.88 3.02 -10.37; C -3.88 0.70 10.12; C 2.38 -2.07 -10.41; C -1.42 -7.70 7.61; C 4.32 0.30 10.11; C 3.58 -2.66 10.08; C -0.17 4.51 10.07; Si -1.08 -1.24 -10.95; Si -0.35 1.75 -10.98; Si 1.87 -0.37 -10.97; C -3.14 3.67 10.10; Si 6.04 -0.12 9.48; C -2.42 -4.35 10.09; Si -0.68 6.20 9.45; C -4.65 -2.23 10.08; Si -3.64 5.35 9.45; Si -3.32 0.89 -10.94; Ru 7.41 2.06 -8.56; Si 1.12 -3.36 -10.95; Si 2.60 2.59 -10.96; C -3.65 -3.75 -10.35; Si -3.66 -5.62 9.47; C -5.06 1.28 -10.37; C 1.65 -5.05 -10.34; C -1.33 5.09 -10.38; C 3.88 3.80 -10.34; Si -5.89 -3.51 9.47; C 5.37 -1.20 -10.35; C 2.82 5.34 10.11; C 5.07 3.26 10.12; Si 1.58 -6.85 9.51; Al 0.08 -8.42 -8.32; Al -0.08 8.39 -8.36; Si -1.89 -4.17 -10.99; Si -2.56 3.83 -10.98; Si -4.09 -2.07 -11.00; C 2.84 -5.60 10.14; C -5.87 -1.63 -10.28; C -0.16 -6.44 10.10; C 4.66 -4.14 -10.24; Si 4.12 -2.46 -10.99; Si 0.39 4.71 -11.02; Si 4.85 0.46 -10.97; C -1.37 -5.84 -10.40; C 1.64 5.92 -10.39; C 6.08 1.75 -10.32; C -2.41 6.62 10.07; Si -1.41 -7.70 9.49; C 0.83 -9.82 7.62; C 0.57 7.46 10.08; Si 0.37 -6.25 -10.98; Si 3.38 -5.45 -10.92; Si 3.36 5.54 -10.95; Si 5.62 3.47 -10.97; C 0.89 -7.91 -10.32; Si -1.87 6.76 -11.00; C -0.61 7.97 -10.36; Si 1.12 7.60 -10.98; C 2.08 -8.56 10.12; Si 0.83 -9.82 9.50; C -1.66 9.57 10.13; Si 2.61 -8.37 -10.97; Si -1.10 9.69 -10.93"}, "notes_on_the_results": {"doubts": ["In r²SCAN, at the interface, the cell without the guest is magnetic, which may be an artefact."]}, "run_times": ["relaxations with the learned potential PET-MAD, which propose the guest's sites, 3 runs (128 to 316 atoms): 54 to 762 s each on 16 vCPUs (AMD EPYC).", "r²SCAN relaxation, 2 runs (128 atoms): 93 to 153 s each on 8 vCPUs (AMD EPYC, Intel Xeon).", "r²SCAN single point, with a search for lower electronic states, in the DFT code (128 atoms): 162 s on 16 vCPUs (AMD EPYC).", "r²SCAN single point, with a search for lower electronic states, in the DFT code, 4 runs (128 to 316 atoms): 51 to 324 s each on one H200.", "PBEsol stresses of the perfect crystal, for its lattice, in the DFT code (2 atoms): 5 s on 16 vCPUs (AMD EPYC).", "PBEsol single point, with a search for lower electronic states, in the DFT code (128 atoms): 64 s on 16 vCPUs (AMD EPYC).", "PBEsol single point, with a search for lower electronic states, in the DFT code, 3 runs (128 to 316 atoms): 22 to 41 s each on one H100.", "RPBE stresses of the perfect crystal, for its lattice, in the DFT code (2 atoms): 5 s on 16 vCPUs (AMD EPYC).", "RPBE single point, with a search for lower electronic states, in the DFT code (128 atoms): 339 s on 16 vCPUs (Intel Xeon).", "RPBE single point, with a search for lower electronic states, in the DFT code, 3 runs (128 to 316 atoms): 21 to 53 s each on one H100.", "r²SCAN relaxation, 3 runs (316 atoms): 16 to 52 s each on one H200.", "r²SCAN relaxation, 9 runs (316 atoms): 240 to 670 s each on 16 vCPUs (AMD EPYC, Intel Xeon, Intel Xeon 6975P-C).", "r²SCAN single point, with a search for lower electronic states, in the DFT code, 9 runs (316 atoms): 82 to 108 s each on one H100.", "PBEsol single point, with a search for lower electronic states, in the DFT code, 2 runs (316 atoms): 38 to 41 s each on one H200.", "RPBE single point, with a search for lower electronic states, in the DFT code, 2 runs (316 atoms): 34 to 41 s each on one H200.", "r²SCAN relaxation, 4 runs (316 atoms): 50 to 87 s each on one H100."]}